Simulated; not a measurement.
{"formula": "BaZrN2", "space_group": "P4/nmm", "property": "point defect", "of": {"defect": "La on Ba's site"}, "method": {"name": "r²SCAN supercell at one k-point, searched from several starting structures in PBEsol, relaxed in VASP, given its energies by single points in our DFT code, corrected for its size, and set against HSE06's band edges", "program": "VASP 6.6.1 for the supercells' structures, with our DFT code for their energies, our DFT code for the band edges and the permittivity, and pydefect 0.10.1 for the correction", "known_error": "Twenty donors' levels were 0.15 eV from measured ones on average, but the seven deeper than 0.1 eV were 0.4 off and the worst 1.4; formation energies were 0.5 eV off for Schottky and Frenkel pairs, nearly all in halides, and a like calculation of neutral oxygen vacancies was 0.8 eV off. All those tests but the oxygen vacancies' had VASP's energies for the supercells, and not our DFT code's. The cells weren't relaxed again in our DFT code, which would usually change the energies only slightly."}, "notes": ["Charges from +1 to −1 were calculated, in a supercell of 64 atoms whose images lie 11.8 Å apart. There, at one mean-value k-point, away from Γ, VASP relaxed eight defect structures with PBEsol, and then, with r²SCAN, the best at each charge that the defect held. A relaxation stops, often at its first step in the second functional, once it is predicted to gain under 4 meV more in the first or 8 meV in the second, and that gain is counted. One that runs out of steps may have up to 50 meV left. The size correction (after Kumagai and Oba) uses a static permittivity of 22 to 34 by axis.", "Only the nearest neighbours are listed, so longer bonds may be left out.", "The remaining notes are on the crystal's structure and ground state.", "The gap in r²SCAN is typically 20 to 30% too narrow, by our tests."], "caution": "Some of these results are doubtful; see the notes after them.", "structure": {"origin_choice": 2, "cell": {"a": 4.17, "c": 8.404}, "sites": [["Ba", "2c", 0.25, 0.25, 0.3481], ["Zr", "2c", 0.25, 0.25, 0.9124], ["N", "2a", 0.75, 0.25, 0], ["N", "2c", 0.25, 0.25, 0.6755]], "relaxed_in": "r²SCAN", "starting_structure": "a calculated one from the Materials Project"}, "values": {"host_band_gap_eV": 2.07, "stable_charges": [1, 0], "further_charges_may_be_stable": true, "transition_levels": [{"charges": "+1/0", "above_valence_band_eV": 2.06, "below_conduction_band_eV": 0.0, "kind": "shallow donor"}], "formation_energy_with_fermi_level_at_valence_band_top_eV": {"+1": -1.61, "0": 0.45}, "formation_energy_with_fermi_level_in_mid_gap_eV": -0.58, "growth_for_these_energies": {"favours_the_defect": "most", "chemical_potentials_from_elements_at_0_K_eV": {"La": -0.9, "Ba": 0.0}, "in_equilibrium_with": ["solid LaZrN₂ from Alexandria"]}}, "ground_state": {"method": "r²SCAN", "program": "our DFT code", "energy_above_hull_meV_per_atom": 0, "magnetic_order": "none"}, "notes_on_the_results": {"notes": ["Aligned by the mean electrostatic potential, HSE06's valence-band top lies 0.48 eV below r²SCAN's, and its conduction-band bottom 0.15 eV above r²SCAN's, whose gap is 1.43 eV with the supercell's settings. Unless it is said below, a deep level stays put while those edges move, so its depth changes by that edge's shift.", "The formation energies and levels are from single points in our DFT code with r²SCAN, at the same k-point, on the structures that VASP relaxed: the perfect cell's and the defect's at a charge of +1. The elements' energies are our DFT code's too, as the chemical potentials are. The structures, the spins, the orbitals that decide which states count and the band masses are VASP's. So are r²SCAN's own gap and band edges above.", "The level (+1/0) is shallow: no deeper state of its electron was found by a search that began in PBEsol, and a hydrogen-like model with a calculated band mass of 0.33 free-electron masses binds it by under 0.01 eV.", "At a charge of +1, it has 5 N at 2.48 to 2.73 Å, where Ba had 5 N at 2.75 to 2.96 Å.", "Where La has a partly filled d or f shell, its levels are less sure, since r²SCAN misplaces such a shell. At a charge of −1 the extra electrons spread widely from each of the search's usual starting structures that settled in PBEsol, whose conduction band lies too low. So four distorted starting structures were relaxed again at a k-point where that band lies 0.87 eV higher. None gave a settled structure with those electrons localised in the gap. A DX centre isn't ruled out.", "N₂ is taken as no richer than at 1000 K and 1 bar, and all else is at 0 K. With the Fermi level less than 1.61 eV above the valence-band top its energy is below zero, so it would form until it had pushed the Fermi level back.", "The remaining notes are on the crystal's structure and ground state.", "Learned potentials relaxed some other structures of this formula and put them higher, and DFT didn't calculate them, so one may still be lower."]}, "run_times": {"this_property": ["Our DFT code, r²SCAN single point, 3 runs: from 3 s (8 atoms, 64 k-points) to 53 s (64 atoms, 1 k-point, charged cell) on 4 vCPUs (Intel Xeon), summing to 88 s.", "Our DFT code, HSE06 single point with band energies (8 atoms, 128 k-points, bands at 1 k-point): 24 s on 16 vCPUs (AMD EPYC).", "Our DFT code, r²SCAN single point with band energies (8 atoms, 128 k-points, bands at 4 k-points): 4 s on 4 vCPUs (Intel Xeon 6975P-C).", "Our DFT code, r²SCAN DFPT Γ-point phonons, permittivity and Born charges with their ground state (8 atoms, 144 k-points, further k-points of its own for the field's response): 68 s on 4 vCPUs (Intel Xeon 6975P-C).", "pydefect, finite-size charge corrections, 7 runs: 2 to 4 s each on 4 vCPUs, summing to 16 s.", "Its runs, timed or not, include those on the perfect crystal, and any on an element, but not those behind its hull of competing phases."]}}